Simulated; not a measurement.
{"formula": "Sr3MgTc2O9", "space_group": "P-3m1", "property": "magnetic ground state among collinear orders", "method": {"name": "r²SCAN", "program": "dft", "known_error": "On insulators without a U in our tests, it told rightly whether a magnet has a net moment or is an antiferromagnet in 124 of 135, missed measured ordered moments by 0.4 μB on average, and gave an order to 9 of 22 that really have none. Its competing phases and elements may have used any of our builds. Put on one zero, their energies agreed within 0.13 meV per atom in nine of ten, but about one magnetic run in fifty ended in another state."}, "notes": ["The moments are spins alone, and a site's is that within a sphere whose radius is about 0.4 of its atom's shortest bond. That holds only a third to three quarters of a 4d or 5d ion's spin.", "A label such as O1 counts that element's sites, in the structure's order."], "caution": "Some of these results are doubtful; see the notes after them.", "structure": {"cell": {"a": 5.57, "c": 6.835}, "sites": [["Sr", "1a", 0, 0, 0], ["Sr", "2d", "1/3", "2/3", 0.3424], ["Mg", "1b", 0, 0, 0.5], ["Tc", "2d", "1/3", "2/3", 0.8306], ["O", "3e", 0.5, 0, 0], ["O", "6i", 0.171, 0.829, 0.6733]], "relaxed_in": "r²SCAN", "starting_structure": "a calculated one from the Alexandria database"}, "values": {"magnetic_order": "antiferromagnetic", "kind_of_order_is_decided_in_this_method": false, "net_moment_μB_per_formula_unit": 0.0, "site_moments_μB": {"Tc": [0.89, -0.89], "O1": [0.08, -0.08, 0.0], "O2": [0.09, -0.09, 0.03, -0.03]}, "list_of_orders": [{"order": "spins opposed in all of the Tc–Tc pairs at 3.90 Å, none at 5.55 Å and none at 5.59 Å", "energy_meV_per_magnetic_atom": -118}, {"order": "spins opposed in 2/3 of the Tc–Tc pairs at 3.90 Å, 2/3 at 5.55 Å and 2/3 at 5.59 Å", "energy_meV_per_magnetic_atom": -113}, {"order": "the ground state's order (spins opposed in 2/3 of the Tc–Tc pairs at 3.90 Å, 2/3 at 5.55 Å and 1/3 at 5.59 Å)", "energy_meV_per_magnetic_atom": -106}, {"order": "spins opposed in all of the Tc–Tc pairs at 3.90 Å, none at 5.55 Å and all at 5.59 Å", "energy_meV_per_magnetic_atom": -88}, {"order": "parallel spins (0.1 μB on Tc)", "energy_meV_per_magnetic_atom": 0}]}, "ground_state": {"method": "r²SCAN", "program": "dft", "energy_above_hull_meV_per_atom": 0}, "notes_on_the_results": {"notes": ["By their coarse meshes of k-points, the list's energies can be several meV off.", "Spins are opposed in 2/3 of the Tc–Tc pairs at 3.96 Å and in 1/3 at 5.55 Å. The spins form (101) layers 1.3 to 2.6 Å apart, two up and two down. The pairs that O bridges at over 140° are Tc–O–Tc at 3.96 Å (180°), 2/3 opposed.", "This is the lowest state found from ten collinear starts. The list's distances and energies, per Tc, are from rougher runs with fewer k-points, on the structure to which parallel spins first relaxed. With the two compared states relaxed and with the full k-points, this state lies 106 meV per Tc below parallel spins. The order that is lowest in the list was relaxed too, and ended clearly higher. The list leaves out further states, from −58 up.", "This order drops a symmetry axis through the Tc ions, whose partly filled d level can then take a filling of its orbitals that parallel spins may have missed. So its difference from parallel spins may not be a coupling of the spins, and the order is in doubt.", "Parallel spins gain 45 meV per Tc over the state without moments, to which they first led, when they are relaxed from the opposed order's symmetrised structure and larger moments. That shifts atoms by up to 0.09 Å, and the gain includes any tilts or other moves that come with it. The comparison of the orders is with that state.", "In its magnetic order, a distortion strains the crystal by up to 1.7% and shifts atoms by up to 0.02 Å, which is averaged out in the structure that is given. Before that averaging, Tc has 6 O at 1.87 to 2.00 Å.", "Without a U, the gap in r²SCAN of a compound with moments on an open d shell can be several times too narrow."]}}